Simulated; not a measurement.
{"material": "amorphous SiO₂/largely crystalline HfO₂ with an oxide layer of 50% Lu and 50% Pm", "family": "dipole layers between amorphous silica and largely crystalline hafnia", "design": {"dopant": "Lu", "codopant": "Pm", "share": 50}, "added_cations_1e14_per_cm2": {"Lu": 3.63, "Pm": 3.63}, "method": "Learned potentials made this structure. NEP89 quenched the two films, and PET-MAD relaxed them, and then, with every mass set to 25 u, melted the middle of the stack at 5000 K, held it at 3200 K for 4.5 ps, cooled it to 1400 K in 9 ps and then to 100 K, and relaxed it. r²SCAN in our DFT code at 500 eV (PAW, Γ point, dipole correction) then relaxed it for up to 12 steps, towards 0.12 eV/Å. Atoms tagged 0 stayed where the potentials put them, and those tagged 2 moved as one body. The undoped stacks' and crystalline oxides' values were calculated beforehand in our DFT code, with the same PAW files. A threshold shift is the vacuum step of a blank, which is the same stack with a layer of HfO₂, less this stack's. The learned potential is poor for open 4f shells, so it melted La in place of Pm, and only the DFT relaxation tells the two apart. There Pm is trivalent, with its 4f electrons held in the core, so their levels are left out of the gap.", "check_against_measurements": "This method missed its check: for six elements, differences between mean shifts were 0.32 V off, where 0.25 was allowed and predicting no change gives 0.44. That supports a large change's direction, and not its size. The other quantities are unchecked. No measured shift was compared for Lu. No measured shift was compared for Pm.", "limits": "There is no silicon channel, gate metal or fixed charge, and the layer was put at the interface by hand. The potentials have no explicit long-range electrostatics. PET-MAD's energies favour large dipoles more than r²SCAN's do, so it probably exaggerates differences between layers. The slab's free faces can set its gap. The melt's height is fixed by an assumed volume for each oxide, which the added thickness mostly repeats.", "note": "This is one small glass. Its step scatters from glass to glass by 0.6 to 1.2 V, depending on the layer, so only the mean of many is a prediction. A state's shares are as our DFT code divides it among the atoms, and another division would give other shares.", "caution": "Some of these results are doubtful; see the notes after them.", "zero_of_the_shifts": "The blank only adds HfO₂ to HfO₂, which should shift nothing, yet its vacuum step lies 0.26 ± 0.05 V from that of the stack with no layer, for an unknown cause. So the zero of these shifts is unsure by about that much, and those from the blank were mostly more negative than the measured ones.", "threshold_shift_of_all_cells_V": {"mean": -0.48, "standard_error": 0.073, "cells": 127, "mean_from_the_stack_with_no_layer": -0.215}, "r2SCAN": {"vacuum_step_hafnia_less_silica_eV": 0.696, "slab_gap_eV": 3.265, "highest_filled_state_shares": {"O": 0.87, "Si": 0.0, "Hf": 0.02, "Pm": 0.01, "Lu": 0.1}, "lowest_empty_state_shares": {"O": 0.68, "Si": 0.29, "Hf": 0.0, "Pm": 0.02, "Lu": 0.0}, "threshold_shift_V": -2.281, "largest_force_left_eV_per_angstrom": 0.105, "dopants": {"Lu": {"effective_coordination_number": 6.19, "oxygen_bond_angstrom": 2.24, "share_of_its_oxygens_on_Si": 0.48, "share_of_its_oxygens_on_Hf": 0.57}, "Pm": {"effective_coordination_number": 4.87, "oxygen_bond_angstrom": 2.333, "share_of_its_oxygens_on_Si": 0.64, "share_of_its_oxygens_on_Hf": 0.41}}, "Si_O_Si_bridges": 41, "oxygens_on_one_Si": 14, "O_O_bonds": 0}, "structure_from_the_learned_potentials": {"cell_angstrom": [10.5, 10.5, 29.0], "elements": "O O Si O O O O Si O O O Si O O O Si O Si Si O O O O O O O Si O Si Si O O O Si O O Si O Si O Si O O O O Si O O Si O Si O O O O Si O O Si O O Si Si O O Si Si O Si Si O O O Hf O Hf O Hf Hf Hf Hf Hf O O O O O Hf O O O O O O O Hf O Hf O Hf O Hf O O Hf O Hf O Hf O O O Hf O O O O Hf O O O O O Hf O Hf Hf O O O Hf O Hf O O O O Hf O Hf O O O O O Pm O Pm O O Lu Lu O O Pm O O O Lu O O Pm Lu O", "tags": "01110110011110011111010011011001010100000110011000001100011110110000110111122212122222121112121122212221112212111122212212121121121111112222212111111111111111111111", "positions_angstrom": [[8.967, 6.445, 8.309], [8.702, 1.108, 13.692], [1.846, 3.782, 12.052], [4.935, 6.98, 9.694], [9.405, 0.626, 8.195], [8.134, 5.906, 15.722], [9.364, 5.056, 10.493], [9.169, 3.607, 6.44], [5.308, 5.463, 5.481], [5.777, 5.453, 11.499], [9.586, 9.12, 13.256], [9.754, 5.956, 16.131], [5.652, 7.321, 14.697], [7.286, 8.563, 8.072], [1.901, 3.538, 7.722], [1.98, 10.419, 10.948], [8.772, 0.193, 11.048], [2.02, 4.337, 9.104], [9.677, 10.436, 9.688], [2.8, 9.461, 9.831], [4.008, 9.13, 7.561], [3.596, 4.79, 9.322], [6.119, 5.39, 7.914], [0.86, 5.498, 8.982], [2.998, 1.164, 11.105], [7.932, 9.197, 16.026], [3.455, 10.267, 8.557], [10.239, 7.098, 15.045], [4.352, 8.304, 14.722], [6.698, 5.622, 6.362], [3.082, 10.198, 5.399], [0.643, 0.394, 10.187], [2.336, 0.606, 7.733], [8.69, 10.349, 12.69], [7.866, 4.524, 6.015], [1.869, 2.592, 13.075], [9.377, 0.523, 6.568], [7.292, 7.122, 6.006], [1.704, 3.716, 6.119], [3.676, 7.601, 5.266], [1.979, 0.696, 6.138], [1.843, 9.449, 12.191], [5.417, 8.092, 11.824], [3.804, 6.419, 7.446], [4.608, 0.813, 9.08], [4.876, 4.179, 12.117], [5.466, 0.312, 11.498], [8.884, 2.026, 6.115], [8.414, 7.812, 8.983], [9.402, 3.874, 8.025], [4.685, 5.792, 8.637], [0.396, 0.261, 5.99], [1.676, 3.5, 10.438], [0.453, 4.565, 12.531], [2.661, 4.949, 5.556], [9.754, 5.168, 8.93], [0.123, 4.007, 5.757], [8.727, 6.165, 12.802], [5.706, 9.572, 12.484], [3.254, 4.724, 12.108], [7.523, 7.346, 10.318], [7.172, 8.71, 6.438], [9.958, 5.762, 11.882], [4.962, 2.887, 11.051], [8.358, 9.813, 6.069], [4.127, 9.036, 5.945], [3.829, 6.07, 5.863], [2.122, 2.226, 5.562], [6.075, 6.921, 10.872], [4.544, 1.361, 10.668], [5.762, 9.239, 5.772], [9.588, 8.825, 9.396], [7.073, 3.066, 16.201], [7.422, 3.044, 18.265], [2.389, 4.467, 18.005], [4.012, 9.378, 22.199], [0.51, 5.497, 23.679], [2.259, 1.542, 23.303], [4.023, 8.417, 18.305], [7.508, 4.134, 22.209], [5.854, 5.859, 19.533], [2.26, 6.794, 23.307], [9.25, 5.544, 21.728], [7.512, 7.942, 23.734], [9.248, 0.294, 21.716], [0.51, 7.94, 23.73], [0.518, 9.753, 20.107], [0.51, 4.131, 22.205], [5.776, 9.835, 17.961], [3.873, 8.986, 16.116], [5.66, 4.482, 18.011], [5.763, 8.264, 21.919], [3.03, 7.72, 13.92], [2.259, 5.543, 21.724], [0.611, 4.35, 19.953], [9.53, 0.012, 16.312], [7.507, 2.689, 23.732], [7.509, 9.38, 22.2], [9.256, 3.018, 21.916], [9.358, 5.65, 19.559], [9.259, 8.264, 21.916], [0.509, 9.379, 22.201], [7.504, 0.247, 23.674], [4.124, 6.914, 19.81], [7.367, 8.55, 18.103], [7.481, 1.712, 19.906], [9.256, 1.543, 23.302], [5.758, 3.017, 21.918], [2.084, 0.664, 19.675], [5.761, 5.546, 21.726], [4.131, 9.589, 20.048], [9.81, 6.605, 17.648], [0.629, 3.324, 17.985], [3.932, 1.676, 19.951], [4.011, 0.244, 23.672], [2.261, 3.014, 21.913], [0.51, 2.687, 23.725], [9.13, 0.505, 19.593], [5.757, 0.294, 21.714], [4.01, 7.939, 23.73], [7.43, 4.45, 20.028], [2.26, 8.264, 21.915], [0.515, 6.845, 19.908], [5.761, 6.793, 23.312], [5.634, 1.92, 18.132], [3.974, 3.115, 18.487], [5.758, 1.54, 23.303], [9.281, 9.488, 18.179], [4.02, 4.383, 20.068], [0.502, 0.247, 23.672], [5.7, 0.54, 19.663], [9.202, 4.031, 18.254], [2.308, 5.823, 19.579], [7.701, 6.938, 19.391], [0.597, 9.287, 16.383], [2.307, 1.99, 18.067], [7.507, 5.497, 23.69], [9.259, 6.794, 23.312], [4.007, 2.686, 23.732], [4.01, 4.131, 22.206], [2.257, 0.292, 21.72], [2.408, 9.892, 18.176], [4.01, 5.496, 23.681], [5.741, 7.255, 17.846], [8.434, 1.23, 17.63], [5.993, 4.979, 15.594], [5.369, 3.891, 13.583], [5.922, 1.001, 15.908], [7.251, 9.524, 12.905], [0.261, 1.812, 16.573], [0.65, 8.35, 18.372], [0.964, 8.794, 14.227], [0.786, 0.41, 14.606], [3.958, 1.782, 16.002], [10.457, 2.663, 14.338], [0.066, 4.535, 16.075], [4.815, 9.684, 13.82], [7.405, 9.608, 19.965], [8.182, 7.616, 14.285], [2.418, 7.217, 18.044], [0.587, 6.907, 11.613], [2.736, 7.329, 11.589], [2.238, 0.585, 16.313], [0.251, 1.712, 19.402]]}, "structure_after_r2SCAN": {"cell_angstrom": [10.5, 10.5, 29.0], "elements": "O O Si O O O O Si O O O Si O O O Si O Si Si O O O O O O O Si O Si Si O O O Si O O Si O Si O Si O O O O Si O O Si O Si O O O O Si O O Si O O Si Si O O Si Si O Si Si O O O Hf O Hf O Hf Hf Hf Hf Hf O O O O O Hf O O O O O O O Hf O Hf O Hf O Hf O O Hf O Hf O Hf O O O Hf O O O O Hf O O O O O Hf O Hf Hf O O O Hf O Hf O O O O Hf O Hf O O O O O Pm O Pm O O Lu Lu O O Pm O O O Lu O O Pm Lu O", "tags": "01110110011110011111010011011001010100000110011000001100011110110000110111122212122222121112121122212221112212111122212212121121121111112222212111111111111111111111", "positions_angstrom": [[8.967, 6.445, 8.309], [8.832, 0.852, 13.83], [1.878, 3.788, 12.035], [4.918, 7.011, 9.651], [9.405, 0.626, 8.195], [8.243, 5.731, 15.535], [9.38, 4.968, 10.463], [9.169, 3.607, 6.44], [5.308, 5.463, 5.481], [5.746, 5.461, 11.406], [9.651, 8.944, 13.119], [9.888, 5.708, 15.848], [5.803, 7.172, 14.46], [7.286, 8.563, 8.072], [1.901, 3.538, 7.722], [2.009, 10.327, 10.913], [8.864, 0.225, 11.07], [2.014, 4.334, 9.109], [9.712, 10.434, 9.685], [2.818, 9.398, 9.775], [4.008, 9.13, 7.561], [3.585, 4.806, 9.306], [6.119, 5.39, 7.914], [0.86, 5.498, 8.982], [3.024, 1.058, 11.124], [7.982, 9.038, 15.751], [3.455, 10.267, 8.557], [10.354, 6.835, 14.758], [4.492, 8.132, 14.513], [6.698, 5.622, 6.362], [3.082, 10.198, 5.399], [0.698, 0.356, 10.142], [2.336, 0.606, 7.733], [8.782, 10.218, 12.668], [7.866, 4.524, 6.015], [2.081, 2.618, 13.054], [9.377, 0.523, 6.568], [7.292, 7.122, 6.006], [1.704, 3.716, 6.119], [3.676, 7.601, 5.266], [1.979, 0.696, 6.138], [1.871, 9.264, 12.06], [5.389, 8.147, 11.704], [3.804, 6.419, 7.446], [4.608, 0.813, 9.08], [4.838, 4.211, 12.066], [5.545, 0.37, 11.479], [8.884, 2.026, 6.115], [8.414, 7.812, 8.983], [9.402, 3.874, 8.025], [4.685, 5.792, 8.637], [0.396, 0.261, 5.99], [1.702, 3.466, 10.422], [0.395, 4.38, 12.508], [2.661, 4.949, 5.556], [9.754, 5.168, 8.93], [0.123, 4.007, 5.757], [8.698, 6.084, 12.641], [5.768, 9.583, 12.404], [3.234, 4.805, 12.022], [7.518, 7.343, 10.292], [7.172, 8.71, 6.438], [9.999, 5.646, 11.859], [4.899, 2.91, 11.01], [8.358, 9.813, 6.069], [4.127, 9.036, 5.945], [3.829, 6.07, 5.863], [2.122, 2.226, 5.562], [6.066, 6.939, 10.831], [4.545, 1.363, 10.669], [5.762, 9.239, 5.772], [9.59, 8.824, 9.389], [7.192, 2.864, 15.923], [7.577, 2.83, 18.014], [2.505, 4.222, 17.681], [4.156, 9.113, 21.885], [0.654, 5.232, 23.365], [2.403, 1.276, 22.988], [4.148, 8.161, 18.034], [7.651, 3.869, 21.895], [5.975, 5.606, 19.237], [2.404, 6.529, 22.993], [9.394, 5.279, 21.413], [7.656, 7.677, 23.419], [9.392, 0.028, 21.402], [0.654, 7.674, 23.415], [0.642, 9.508, 19.797], [0.654, 3.866, 21.89], [5.914, 9.63, 17.637], [3.93, 8.71, 15.902], [5.779, 4.264, 17.69], [5.907, 7.998, 21.604], [3.21, 7.571, 13.636], [2.403, 5.278, 21.409], [0.758, 4.093, 19.64], [9.631, -0.159, 15.982], [7.651, 2.424, 23.417], [7.653, 9.115, 21.885], [9.4, 2.752, 21.601], [9.505, 5.429, 19.266], [9.403, 7.999, 21.601], [0.653, 9.114, 21.886], [7.648, -0.018, 23.359], [4.255, 6.66, 19.526], [7.496, 8.327, 17.816], [7.652, 1.469, 19.628], [9.399, 1.278, 22.987], [5.902, 2.752, 21.603], [2.186, 0.424, 19.38], [5.905, 5.281, 21.411], [4.3, 9.33, 19.746], [10.021, 6.335, 17.354], [0.754, 3.098, 17.717], [4.05, 1.407, 19.602], [4.155, -0.021, 23.358], [2.405, 2.749, 21.598], [0.654, 2.422, 23.41], [9.261, 0.246, 19.298], [5.901, 0.029, 21.399], [4.154, 7.673, 23.415], [7.55, 4.202, 19.716], [2.404, 7.999, 21.601], [0.657, 6.601, 19.623], [5.905, 6.528, 22.998], [5.824, 1.713, 17.901], [4.092, 2.825, 18.123], [5.902, 1.275, 22.988], [9.399, 9.254, 17.857], [4.162, 4.114, 19.73], [0.646, -0.019, 23.358], [5.837, 0.296, 19.376], [9.34, 3.814, 17.957], [2.45, 5.561, 19.274], [7.847, 6.683, 19.054], [0.701, 9.086, 16.082], [2.382, 1.75, 17.783], [7.65, 5.232, 23.375], [9.402, 6.529, 22.997], [4.15, 2.421, 23.417], [4.154, 3.865, 21.892], [2.401, 0.026, 21.405], [2.536, 9.65, 17.895], [4.154, 5.231, 23.367], [5.865, 7.018, 17.55], [8.5, 0.989, 17.302], [6.174, 4.819, 15.462], [5.339, 3.932, 13.517], [6.177, 0.803, 15.799], [7.317, 9.457, 12.77], [0.356, 1.581, 16.297], [0.786, 8.112, 18.063], [1.063, 8.531, 14.03], [0.999, 0.232, 14.297], [4.154, 1.572, 15.898], [10.643, 2.43, 14.184], [0.159, 4.268, 15.74], [4.936, 9.621, 13.776], [7.532, 9.351, 19.654], [8.192, 7.473, 14.157], [2.56, 6.964, 17.752], [0.71, 6.705, 11.609], [2.823, 7.269, 11.427], [2.417, 0.361, 16.04], [0.348, 1.469, 19.1]]}, "notes_on_the_results": {"known_limit": "Where our DFT code holds a lanthanide's 4f shell in the core, it uses pslibrary's PAW files with an added f projector. That projector was set by agreement with VASP, so a repeat in VASP isn't wholly independent. "}, "run_times": ["melt and quench of 2 cells with the learned potential PET-MAD, 64 runs (164 atoms): 2,799 to 5,466 s each on 4 vCPUs (AMD EPYC, Intel Xeon).", "r²SCAN relaxation in our DFT code, 128 runs (164 atoms): 192 to 1,588 s each on 16 vCPUs (AMD EPYC, Intel Xeon).", "HSE06 single point in our DFT code, 4 runs (164 atoms): 889 to 1,066 s each on 16 vCPUs (Intel Xeon)."]}